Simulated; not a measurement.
{"formula": "Ag2HgI4", "space_group": "I-4", "property": "surface energy and band edges", "of": {"face": "(1 0 1)", "terminations": ["I, with Ag at 0.88 Å, I at 1.76 Å and Hg at 2.30 Å beneath it as cut", "Ag, with I at 0.77 Å beneath it as cut"]}, "method": {"name": "r²SCAN+rVV10 on a slab", "program": "dft"}, "notes": ["The cut breaks 6.7 Ag–I (2.82 to 2.83 Å) bonds per nm², for the two new faces together.", "The slab's two sides differ, so its energy and stress are their means, and any pair of numbers is in the order of the terminations.", "The slab is bare and stoichiometric. A learned potential (PET-OMat) chose its cut.", "The values leave out spin–orbit coupling.", "The remaining notes are on the crystal's structure and ground state.", "r²SCAN+rVV10 puts Cu's and Ag's filled d levels too high, so such a compound's gap is typically 1 to 2 eV too narrow, and can close.", "With spin–orbit coupling a gap in r²SCAN+rVV10 is usually too narrow, so it needn't be nearer the real one than the gap without."], "caution": "Some of these results are doubtful; see the notes after them.", "structure": {"cell": {"a": 6.344, "c": 12.636}, "sites": [["Ag", "2a", 0, 0, 0], ["Ag", "2c", 0, 0.5, 0.25], ["Hg", "2b", 0, 0, 0.5], ["I", "8g", 0.23, 0.2703, 0.635]], "relaxed_in": "r²SCAN+rVV10", "starting_structure": "a measured one from the Crystallography Open Database", "slab": {"atoms": 28, "thickness_A": 22.7, "surface_cell": {"a": 6.34, "b": 7.75, "gamma": 114.2}}}, "values": {"mean_surface_energy_J_per_m2": null, "ionisation_energy_eV": null, "electron_affinity_eV": null}, "ground_state": {"method": "r²SCAN+rVV10", "program": "dft", "energy_above_hull_meV_per_atom": 5, "magnetic_order": "none"}, "notes_on_the_results": {"notes": ["As cut, the slab seems to have an electric field inside, from a polar cut or from charge that passes between its sides, and it wasn't relaxed. Another termination of this face needn't have one. Such a field tilts a slab's levels, and makes its energy depend on its thickness. So its figures are unreliable, and none is given as a value."], "on_the_method": {"known_error": "None applies, since it gives no value."}}, "run_times": {"this_property": ["The learned potential PET-OMat, first guess at the structure, which DFT may not use (7 atoms): 14 s on 4 vCPUs (AMD EPYC).", "The learned potential PET-OMat, screening and relaxations of candidate slabs, 5 runs (at most 128 atoms): from 40 s (1 face) to 5.6 min (14 faces) on 16 vCPUs, summing to 9.3 min.", "r²SCAN+rVV10 relaxation in a fixed cell, 8 runs (cell with vacuum): from 30 s (28 atoms, 4 k-points, 9 steps) to 2.8 min (70 atoms, 4 k-points, 9 steps) on 16 vCPUs, summing to 12 min.", "r²SCAN+rVV10 single point, 23 runs: from 13 s (28 atoms, 9 k-points, cell with vacuum) to 6.6 min (84 atoms, 27 k-points, cell with vacuum) on 16 vCPUs, summing to 31 min.", "r²SCAN+rVV10 single point, 7 runs: from 14 s (7 atoms, 60 k-points) to 43 s (14 atoms, 36 k-points) on 4 vCPUs, summing to 3.0 min.", "r²SCAN+rVV10 single point with band energies, 4 runs (cell with vacuum): from 77 s (42 atoms, 9 k-points, bands at 20 k-points) to 4.6 min (56 atoms, 8 k-points, bands at 17 k-points) on 16 vCPUs, summing to 13 min.", "r²SCAN+rVV10 single point with band energies, 2 runs (7 atoms, bands at 1 k-point): 7 s (32 k-points) and 8 s (4×4×4 k-mesh) on 4 vCPUs (Intel Xeon).", "HSE06 single point with band energies (7 atoms, 4×4×4 k-mesh, bands at 2 k-points): 48 s on 16 vCPUs (AMD EPYC).", "HSE06 single point, 3 runs (cell with vacuum): from 64 s (35 atoms, 2 k-points) to 2.1 min (28 atoms, 4 k-points) on 16 vCPUs, summing to 4.8 min.", "Together these used 19 vCPU-hours.", "These runs were for 8 cuts of its faces together."]}}